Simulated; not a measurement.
{"formula": "Na2BiInI6", "space_group": "R3", "property": "Bader charges", "method": {"name": "r²SCAN+rVV10, with Bader's analysis of the density", "program": "our DFT code", "known_error": "In our tests on over 100 crystals, our DFT code's and VASP's mean charges of an element differed by 0.01 e in the median, and by about 0.3 e at most, in perchlorates, where our DFT code's match a calculation with all the electrons."}, "notes": ["A Bader charge is not an oxidation state: in a salt it's usually smaller, and in an alloy it also counts how the atoms share the space.", "Our own script averages the atoms' charges, and gives any maximum of the density on a bond between two like atoms of a non-metal or metalloid to those atoms.", "The values leave out spin–orbit coupling.", "The remaining notes are on the crystal's structure and ground state.", "Without spin–orbit coupling, the gap in r²SCAN+rVV10 of a compound of Pb, Bi or Po can be far wider than the real one, as it is in PbTe and Bi₂Te₃.", "With spin–orbit coupling a gap in r²SCAN+rVV10 is usually too narrow, so it needn't be nearer the real one than the gap without."], "values": {"mean_charges_e": {"Na": 0.87, "Bi": 1.2, "In": 0.66, "I": -0.6}, "mean_basin_volumes_Å3": {"Na": 10.2, "Bi": 24.9, "In": 30.9, "I": 53.5}}, "structure": {"cell": {"a": 7.942, "c": 22.186}, "sites": [["Na", "3a", 0, 0, 0], ["Na", "3a", 0, 0, 0.4882], ["Bi", "3a", 0, 0, 0.6725], ["In", "3a", 0, 0, 0.182], ["I", "9b", 0.0026, 0.3439, 0.4156], ["I", "9b", 0.0281, 0.709, 0.5866]], "relaxed_in": "r²SCAN+rVV10", "starting_structure": "a calculated one from the Alexandria database"}, "ground_state": {"method": "r²SCAN+rVV10", "program": "our DFT code", "energy_above_hull_meV_per_atom": 44, "magnetic_order": "none"}, "run_times": {"this_property": ["Our DFT code, r²SCAN+rVV10 single point with Bader charges (10 atoms, 100 k-points): 59 s on 4 vCPUs (Intel Xeon)."]}}